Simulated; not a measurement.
{"formula": "Sc4AuSnO", "space_group": "Cmcm", "property": "electric field gradients and quadrupole couplings", "method": {"name": "r²SCAN", "program": "dft", "known_error": "These runs use's own PAW data, which differ from the ground state's."}, "notes": ["The gradients are for atoms at rest. Vzz is the tensor's principal value of largest size. A coupling is the size of eQVzz/h, for the isotope's tabulated quadrupole moment Q (Stone, IAEA, INDC(NDS)-0833, 2021). A site's number counts its element's sites in the structure's order.", "Spin–orbit coupling is left out, which can move the gradients at and beside Au and Sn. In our tests it moved some heavy elements' by next to nothing, and Bi's in Bi₂Se₃ by over half."], "caution": "Some of these results are doubtful; see the notes after them.", "values": {"sites": {"Sc1": {"Vzz_1e21_V_per_m2": -1.69, "asymmetry": 0.85, "isotope": "45Sc", "quadrupole_coupling_size_MHz": 8.97, "highest_NQR_line_MHz": 1.77}, "Sc2": {"Vzz_1e21_V_per_m2": 1.68, "asymmetry": 0.17, "isotope": "45Sc", "quadrupole_coupling_size_MHz": 8.96, "highest_NQR_line_MHz": 1.92}, "Sc3": {"Vzz_1e21_V_per_m2": -3.05, "asymmetry": 0.69, "isotope": "45Sc", "quadrupole_coupling_size_MHz": 16.2, "highest_NQR_line_MHz": 3.3}, "Au": {"Vzz_1e21_V_per_m2": 22.2, "asymmetry": 0.19, "Vzz_axis": "along b (towards a neighbouring Sc)", "isotope": "197Au", "quadrupole_coupling_size_MHz": 294, "highest_NQR_line_MHz": 148}, "Sn": {"Vzz_1e21_V_per_m2": -4.44, "asymmetry": 0.16}, "O": {"Vzz_1e21_V_per_m2": 2.64, "asymmetry": 0.07, "isotope": "17O", "quadrupole_coupling_size_MHz": 1.63, "highest_NQR_line_MHz": 0.489}}}, "structure": {"cell": {"a": 6.065, "b": 14.763, "c": 6.067}, "sites": [["Sc", "4c", 0, 0.067, 0.25], ["Sc", "4c", 0, 0.4108, 0.25], ["Sc", "8d", 0.25, 0.25, 0], ["Au", "4c", 0, 0.8813, 0.25], ["Sn", "4c", 0, 0.6076, 0.25], ["O", "4c", 0, 0.2555, 0.25]], "relaxed_in": "r²SCAN", "starting_structure": "a calculated one from the Alexandria database"}, "ground_state": {"method": "r²SCAN", "program": "dft", "energy_above_hull_meV_per_atom": 77, "magnetic_order": "none"}, "notes_on_the_results": {"notes": ["By Löwdin's projections in the DFT code, Au's d orbitals hold 9.54 electrons, and dxy + dx²−y² − (dxz + dyz)/2 − dz² is +0.04, with z along the axis of Vzz. These counts move charge from anions to cations, so they compare only between sites with like neighbours, and to about 0.03 electron. A positive imbalance makes Vzz more positive, but uneven p orbitals, which aren't counted, often outweigh it.", "The gradient at Au is less sure than the known error says. Those of linear gold(I) were 11 to 38% too small, and those of square-planar gold(III) up to 1.9 mm/s off, most of all where the measured one is near zero.", "At Sc1, Sc2, Sc3, Sn and O, a coarser mesh of k-points may change the gradient by up to a quarter, or by 0.04 × 10²¹ V/m² where it is small.", "Where the asymmetry is near 1, Vzz's sign and axis say little."]}, "run_times": {"this_property": ["r²SCAN single point with electric field gradients (14 atoms, 864 k-points): 2.8 min on 4 vCPUs (Intel Xeon).", "r²SCAN single point with electric field gradients on a coarser k-mesh as a check (14 atoms, 320 k-points): 38 s on 4 vCPUs (Intel Xeon).", "r²SCAN single point (14 atoms, 320 k-points, spin-polarised): 1.9 min on 16 vCPUs (Intel Xeon).", "Together these used 44 vCPU-minutes."]}}